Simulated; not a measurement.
{"formula": "Tm2Ti2O7", "space_group": "Fd-3m", "property": "point defect", "of": {"defect": "Al on Ti's site"}, "method": {"name": "r²SCAN supercell at one k-point, searched from several starting structures in PBEsol, relaxed in VASP, given its energies by single points in our DFT code, corrected for its size, and set against HSE06's band edges", "program": "VASP 6.6.1 for the supercells' structures, with our DFT code for their energies, our DFT code for the band edges and the permittivity, and pydefect 0.10.1 for the correction", "known_error": "Twenty-four acceptors' levels were 0.26 eV from measured ones on average, and mostly too deep; formation energies were 0.5 eV off for Schottky and Frenkel pairs, nearly all in halides, and a like calculation of neutral oxygen vacancies was 0.8 eV off. All those tests but the oxygen vacancies' had VASP's energies for the supercells, and not our DFT code's. The cells weren't relaxed again in our DFT code, which would usually change the energies only slightly."}, "notes": ["Charges from +3 to −1 were calculated, in a supercell of 88 atoms whose images lie 10.0 Å apart. There, at one mean-value k-point, away from Γ, VASP relaxed 14 defect structures with PBEsol, and then, with r²SCAN, the best at each charge that the defect held. A relaxation stops, often at its first step in the second functional, once it is predicted to gain under 4 meV more in the first or 8 meV in the second, and that gain is counted. One that runs out of steps may have up to 50 meV left. The size correction (after Kumagai and Oba) uses a static permittivity of over 200.", "Aligned by the mean electrostatic potential, HSE06's valence-band top lies 0.69 eV below r²SCAN's, and its conduction-band bottom 0.55 eV above r²SCAN's, whose gap is 3.17 eV with the supercell's settings. The 4f electrons of Tm are held in the core, so any band edge, level or trapping that they would bring is left out. Unless it is said below, a deep level stays put while those edges move, so its depth changes by that edge's shift.", "Only the nearest neighbours are listed, so longer bonds may be left out. In such a compound of Ti, HSE06's gap may be too wide as well as too narrow, and the levels' depths err with it. The edges' error also passes into the formation energies of charged states, and of those with a shallow or localised carrier.", "The remaining notes are on the crystal's structure and ground state.", "A real form can lie above another if it is made at high pressure or temperature. DFT can also misrank two forms, as r²SCAN puts rutile above anatase, and hcp Co above bcc.", "Tm is calculated as trivalent, with its 4f electrons held in the core, so their moment and levels are left out. Its PAW file is pslibrary's, regenerated with an added f projector that was set by agreement with VASP.", "Tm's empty 4f level may really lie below the conduction band, and narrow the gap.", "The gap in r²SCAN is usually too narrow, unless a real 4f level lies inside it."], "values": {"host_band_gap_eV": 4.41, "stable_charges": null, "transition_levels": [{"charges": "+2/-1", "above_valence_band_eV": null, "below_conduction_band_eV": null}], "formation_energy_with_fermi_level_at_valence_band_top_eV": {"+2": null, "+1": null, "-1": 2.43}, "formation_energy_with_fermi_level_in_mid_gap_eV": 0.22, "growth_for_these_energies": {"favours_the_defect": "most", "chemical_potentials_from_elements_at_0_K_eV": {"Al": -6.73, "Ti": -7.86}, "in_equilibrium_with": ["O₂ gas at 1000 K and 1 bar", "solid Tm₂TiO₅ from the Materials Project", "solid Tm₃Al₅O₁₂ from the Materials Project"]}, "unpaired_electrons": {"+2": null, "-1": 0}}, "structure": {"origin_choice": 2, "cell": {"a": 9.996}, "sites": [["Tm", "16c", 0, 0, 0], ["Ti", "16d", 0.5, 0.5, 0.5], ["O", "8a", 0.125, 0.125, 0.125], ["O", "48f", 0.4176, 0.125, 0.125]], "relaxed_in": "r²SCAN", "starting_structure": "a calculated one from the Materials Project"}, "ground_state": {"method": "r²SCAN", "program": "our DFT code", "energy_above_hull_meV_per_atom": 16, "magnetic_order_without_4f_moments": "none"}, "notes_on_the_results": {"notes": ["The formation energies and levels are from single points in our DFT code with r²SCAN, at the same k-point, on the structures that VASP relaxed: the perfect cell's and the defect's at charges of +3, +2, +1 and −1, and also as the trapped hole distorts it. The elements' energies are our DFT code's too, as the chemical potentials are. The structures, the spins, the orbitals that decide which states count and the relaxation that follows a capture are VASP's. So are r²SCAN's own gap and band edges above. Our DFT code holds the 4f electrons of Tm in the core too, with an f projector that was set by agreement with VASP.", "At a charge of −1, it has 6 O at 1.92 Å, where Ti had 6 O at 1.95 Å. At a charge of +2, with one unpaired electron and 74% of the atoms' spin on two O, it has 6 O at 1.77 to 1.98 Å, where Ti had 6 O at 1.95 Å, and lies 0.3 Å off the site, and two O have formed a bond of 1.38 Å.", "The following capture's numbers are only for information, and aren't settled, since one of its two states is never stable. At a charge of 0 the defect can capture an electron from the conduction-band bottom, which frees 3.77 eV. The atoms then move, by 4.0 amu^½ Å in mass-weighted distance, and give 1.23 eV to phonons, so the emission peaks at 2.54 eV. Of that relaxation, 0.35 eV is the correction for the cell's size, mostly for the ions' polarisation beyond it. The motion and its forces are only those within the cell. By the forces that set off that motion, the phonons' mean energy is 59 meV, and so the Huang–Rhys factor is 21. That makes the band 0.64 eV wide at half its height in the cold, and 0.70 eV at 300 K. The two states' parabolas cross 1.3 eV up, which is the classical barrier to capture without light. Any error in HSE06's gap passes into these energies. This capture is at the level (0/−1), 0.64 eV above the valence-band top and 3.77 eV below the conduction-band bottom. That isn't among the levels above, since the state at a charge of 0 misses being stable by 0.31 eV where it comes nearest. In that state the hole traps itself. 64% of its orbital is on one O. The O's bond to Al, of 1.91 Å, shortens by 0.05 Å, its bond to Ti, of 1.92 Å, lengthens by 0.16 Å, and its 2 bonds to Tm, of 2.41 Å, lengthen by between 0.27 and 0.30 Å. The O moves 0.22 Å relative to those neighbours.", "With the Fermi level at the valence-band top, the formation energy is 1.78 eV at a charge of 0. By these runs that charge is never stable.", "O₂ is taken as no richer than at 1000 K and 1 bar, and all else is at 0 K. With the Fermi level near enough to the valence-band top, or less than 1.98 eV below the conduction-band bottom, its energy is below zero, so it would form until it had pushed the Fermi level back.", "With two or more holes, this defect may have a lower structure than the search found, since two O atoms can then bond, and not every pair was tried. So the values that this is likeliest to change aren't given, and the others are for the structures that were found.", "The remaining notes are on the crystal's structure and ground state.", "The crystal lies 16 meV per atom above another structure of this formula, one from the Materials Project in space group P2_1."]}, "run_times": {"this_property": ["Our DFT code, r²SCAN single point (22 atoms, 4×4×4 k-mesh): 8 s on 4 vCPUs (AMD EPYC).", "Our DFT code, HSE06 single point with band energies (22 atoms, 3×3×3 k-mesh, bands at 1 k-point): 32 s on 16 vCPUs (AMD EPYC).", "Our DFT code, r²SCAN single point with band energies (22 atoms, 4×4×4 k-mesh, bands at 4 k-points): 5 s on 4 vCPUs (AMD EPYC).", "Our DFT code, r²SCAN DFPT Γ-point phonons, permittivity and Born charges with their ground state (22 atoms, 4×4×4 k-mesh, 6×6×6 k-mesh for the field's response in a reduced basis): 6.0 min on 16 vCPUs (AMD EPYC).", "pydefect, finite-size charge corrections, 22 runs: 2 to 4 s each on 4 vCPUs, summing to 53 s.", "Our DFT code, r²SCAN single point, 6 runs (88 atoms, 1 k-point): from 16 s (charged cell) to 27 s (spin-polarised, charged cell) on 16 vCPUs (Intel Xeon), summing to 1.9 min.", "Our DFT code, r²SCAN single point with band energies (22 atoms, 4×4×4 k-mesh, bands at 14 k-points): 4 s on 16 vCPUs (Intel Xeon).", "Its runs, timed or not, include those on the perfect crystal, and any on an element, but not those behind its hull of competing phases."]}}